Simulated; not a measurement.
{"formula": "CaPbCr2O8", "space_group": "P-3m1", "property": "orbital make-up of the electronic states", "method": {"name": "r²SCAN, with Löwdin's projections of the states", "program": "our DFT code", "known_error": "In our tests on 61 crystals, our DFT code and VASP agreed within 0.05 eV on a centre and 1 point on a share nine times in ten, but another choice of orbitals often changes a share by 10 to 60% of itself, and typically moves a centre by 0.1 eV, or by 0.3 for an early metal's d and 0.7 for a metal's p."}, "notes": ["Our DFT code projects the states on free atoms' orbitals, made orthogonal by Löwdin's method, and our own script averages over energy, so counts and shares are approximate.", "A shell's centre is the mean energy of the middle 80% of its filled states, over all its element's atoms, and its marks are the means around their 10% and 90% points. Its count includes its share of the bonds, so a formally empty shell has one too.", "What a shell has below the lowest energy that is counted, as in the 2s bands of N, O and F, is left out, so its count can be short.", "Energies are from the valence-band top, and states are counted down to −12 eV, or −17 for Pb 6s. A shell may have gaps between its marks, so its centre is a mean and needn't be a level. Weight in a distant band can pull a mark far out, and the centre too.", "The shares of the highest filled and the lowest empty state are means over any states that are degenerate with them. Those within 0.3 eV can differ, since a flatter band nearby can outweigh that state.", "The rest of the states lies in shells that aren't named, such as most elements' outer s, or in no orbital, as between the atoms. Most metals' empty p shells aren't projected on, so their neighbours' counts and shares take in part of that weight.", "The empty d shell of Ca is projected on for the shares, and not for the counts.", "The d shell of Ca is wide enough to take in part of the neighbours' states, so its weight in the filled states can be too high.", "These states are calculated without spin–orbit coupling, which would split Pb 6p.", "The remaining notes are on the crystal's structure and ground state.", "In a chromate or an alkali metal's vanadate, the gap in r²SCAN can be too wide, as four were by 15 to 23% in our tests.", "With spin–orbit coupling a gap in r²SCAN is usually too narrow, so it needn't be nearer the real one than the gap without."], "structure": {"cell": {"a": 5.631, "c": 7.167}, "sites": [["Ca", "1a", 0, 0, 0], ["Pb", "1b", 0, 0, 0.5], ["Cr", "2d", "1/3", "2/3", 0.2973], ["O", "2d", "1/3", "2/3", 0.521], ["O", "6i", 0.1725, 0.8275, 0.2242]], "relaxed_in": "r²SCAN", "starting_structure": "a calculated one from the Alexandria database"}, "values": {"filled_shells": {"Pb 6s": {"electrons_per_atom": 1.9, "centre_eV": -5.14, "lower_mark_eV": -6.7, "upper_mark_eV": -0.6}, "Pb 6p": {"electrons_per_atom": 0.7, "centre_eV": -3.29, "lower_mark_eV": -4.4, "upper_mark_eV": -1.2}, "Cr 3d": {"electrons_per_atom": 3.9, "centre_eV": -3.71, "lower_mark_eV": -4.3, "upper_mark_eV": -2.8}, "O 2p": {"electrons_per_atom": 4.7, "centre_eV": -2.14, "lower_mark_eV": -4.0, "upper_mark_eV": -0.5}}, "shares_within_0.3_eV_of_the_valence_band_top_percent": {"O 2p": 87, "Pb 6s": 9, "Cr 3d": 2, "the rest": 2}, "shares_within_0.3_eV_of_the_conduction_band_bottom_percent": {"Cr 3d": 53, "O 2p": 28, "Pb 6p": 14, "Ca 3d": 2, "the rest": 4}, "shares_of_the_highest_filled_state_percent": {"O 2p": 86, "Pb 6s": 11, "Cr 3d": 2, "the rest": 1}, "shares_of_the_lowest_empty_state_percent": {"Cr 3d": 55, "O 2p": 23, "Pb 6p": 16, "Ca 3d": 3, "the rest": 3}}, "ground_state": {"method": "r²SCAN", "program": "our DFT code", "energy_above_hull_meV_per_atom": 55, "magnetic_order": "none"}, "run_times": {"this_property": ["Our DFT code, r²SCAN single point with density of states, 2 runs (12 atoms, 100 k-points, 1,152-point k-mesh for the density of states): 12 to 17 s each on 16 vCPUs (Intel Xeon).", "Of these, the runs added for the analysis of the shells (methods run: r²SCAN) used 3.2 vCPU-minutes.", "Of these, the runs added for the analysis of the band edges (methods run: r²SCAN) used 4.5 vCPU-minutes.", "A calculation may also rest on runs that weren't added for it."]}}